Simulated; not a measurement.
{"formula": "Ca3FeRhO6", "space_group": "R-3c", "property": "lattice thermal conductivity", "of": {"temperature_K": 600}, "method": {"name": "the phonons' Boltzmann equation with three-phonon, four-phonon and isotope scattering but none by spins, and wave-like tunnelling between branches, on forces from r²SCAN+U", "program": "The DFT code, phono3py 4.13 and FourPhonon 1.3, with our own scripts for the force constants", "known_error": "In our test of r²SCAN near 300 K on 7 crystals with such strongly damped phonons, it was typically a factor of 1.4 from the measured value, and mostly too low. None of those was a metal or a magnet, or held hydrogen."}, "notes": ["The conductivity is a mean over directions, for the perfect lattice as it is at 0 K, whether or not that survives to this temperature.", "The force constants were fitted to the forces in 32 randomly displaced supercells, with Born charges found by perturbation theory with PBEsol+U, on the crystal as relaxed in that, with a U of 3.5 eV on Fe.", "The strongest bonds set the cubic forces' share, which says little of a loosely held atom.", "The carriers' medians are weighted by the heat that each mode carries, and that of the free path needn't be the product of the other two. These medians follow whichever modes still carry the heat, so more scattering can raise them.", "Branches are counted from the lowest at each wavevector.", "The phonons' mesh has 375 wavevectors, and a listed mode's share of the heat is that of all its equivalent wavevectors together. The modes nearest Γ also stand for the longer waves that the mesh misses, so their shares, and those of the lowest frequencies, depend on the mesh.", "Tunnelling between branches is in the conductivity, and is left out of the shares of the heat and of the medians.", "The grains' walls are taken to scatter every phonon. The values by axis within one grain have the bulk crystal's tunnelling.", "The heat capacity and the diffusivity too are the vibrations' alone.", "Wavevectors q are in the reciprocal axes of the conventional cell.", "The remaining notes are on the crystal's structure and ground state.", "In our tests on oxides, the gap in r²SCAN with a U missed measured ones by 0.5 eV on average, and was about as often too wide as too narrow.", "r²SCAN+U can choose the wrong magnetic order, or give one to a crystal that really has none."], "caution": "Some of these results are doubtful; see the notes after them.", "structure": {"cell": {"a": 9.144, "c": 10.783}, "sites": [["Ca", "18e", 0.3691, 0, 0.25], ["Fe", "6a", 0, 0, 0.25], ["Rh", "6b", 0, 0, 0], ["O", "36f", 0.0204, 0.1785, 0.3792]], "relaxed_in": "r²SCAN+U (U = 2.5 eV on Fe)", "starting_structure": "a measured one from the Crystallography Open Database"}, "values": {"conductivity_W_per_m_K": 2.5, "conductivity_by_axis_W_per_m_K": {"a": 2.0, "b": 2.0, "c": 3.6}, "isotopically_pure_conductivity_W_per_m_K": 2.6, "conductivity_in_100_nm_grains_W_per_m_K": 2.4, "conductivity_by_axis_within_one_100_nm_grain_W_per_m_K": {"a": 1.9, "b": 1.9, "c": 3.3}, "frequency_below_which_heat_is_carried_in_100_nm_grains_cm-1": {"50%": 96, "90%": 302}, "percent_of_heat_by_the_lowest_three_branches_in_100_nm_grains": 63, "lattice_thermal_diffusivity_mm2_per_s": 0.77, "isochoric_heat_capacity_MJ_per_m3_K": 3.3, "heat_carriers": {"median_free_path_nm": 6.1, "median_speed_km_per_s": 3.6, "median_lifetime_ps": 1.5, "percent_of_heat_capacity_that_carries_half_the_heat": 1.0}, "frequency_below_which_heat_is_carried_cm-1": {"50%": 90, "90%": 292}, "percent_of_heat_by_frequency_cm-1": {"0 to 50": 20, "50 to 100": 35, "100 to 150": 21, "150 to 200": 4, "200 to 250": 5, "250 to 300": 5, "300 to 350": 3, "350 to 400": 1, "over 400": 5}, "percent_of_heat_by_branch": {"1": 19, "2": 22, "3": 26, "4": 6, "5": 3, "6": 1, "7 to 66": 23}, "modes_that_carry_the_most_heat": [{"branch": 3, "at": "q = (1/5, 0, 0)", "equivalent_wavevectors": 6, "frequency_cm-1": 56, "speed_km_per_s": 6.5, "lifetime_ps": 3.8, "percent_of_heat": 5.0}, {"branch": 3, "at": "q = (0, 0, 1/5)", "equivalent_wavevectors": 2, "frequency_cm-1": 47, "speed_km_per_s": 7.5, "lifetime_ps": 9.7, "percent_of_heat": 4.1}, {"branch": 3, "at": "q = (0, 1/5, 1/5)", "equivalent_wavevectors": 6, "frequency_cm-1": 67, "speed_km_per_s": 6.3, "lifetime_ps": 3.1, "percent_of_heat": 3.0}, {"branch": 3, "at": "q = (1/5, 0, 1/5)", "equivalent_wavevectors": 6, "frequency_cm-1": 72, "speed_km_per_s": 6.4, "lifetime_ps": 2.6, "percent_of_heat": 2.6}, {"branch": 2, "at": "q = (1/5, 0, 0)", "equivalent_wavevectors": 6, "frequency_cm-1": 31, "speed_km_per_s": 3.6, "lifetime_ps": 6.5, "percent_of_heat": 2.6}, {"branch": 1, "at": "q = (1/5, 0, 0)", "equivalent_wavevectors": 6, "frequency_cm-1": 31, "speed_km_per_s": 3.7, "lifetime_ps": 5.6, "percent_of_heat": 2.4}, {"branch": 2, "at": "q = (1/5, 0, 1/5)", "equivalent_wavevectors": 6, "frequency_cm-1": 42, "speed_km_per_s": 4.1, "lifetime_ps": 5.6, "percent_of_heat": 2.4}, {"branch": 2, "at": "q = (0, 1/5, 1/5)", "equivalent_wavevectors": 6, "frequency_cm-1": 44, "speed_km_per_s": 4.2, "lifetime_ps": 5.1, "percent_of_heat": 2.2}], "heat_capacity_weighted_anharmonic_linewidth_percent_of_frequency": 6.9, "cubic_forces_at_classical_thermal_displacements_percent_of_harmonic": 21, "four_phonon_percent_of_heat_carrying_phonons_scattering": 15, "tunnelling_percent_of_conductivity": 37}, "ground_state": {"method": "r²SCAN+U", "program": "dft", "energy_above_hull_meV_per_atom": 10, "magnetic_order": "antiferromagnetic"}, "notes_on_the_results": {"notes": ["The forces are those of the antiferromagnetic state that was calculated, at 0 K. Its spins then have less symmetry than the crystal, so the fit averages the force constants over their domains, and misses the harmonic forces by 0.3%. Heat that the spins carry is left out, and so is their scattering of phonons. That scattering would lower the lattice's part, above all where the spins are disordered. In our test at 300 K, MnF₂, MnO and MnTe, and NiO and Fe₂O₃ with a U, came out at 0.7 to 1.4 times their measured conductivities, but Cr₂O₃ at 3.4 times.", "The conductivity would be 12% higher without four-phonon scattering, and unchanged in the relaxation-time approximation.", "Our own correction for the longest sound waves, which phono3py's mesh samples poorly, gives 8% of the conductivity.", "Tunnelling isn't calculated again for the mean values without four-phonon scattering, with one isotope of each element and in grains, but is held at 0.94 W/(m K).", "By the fitted force constants, the lowest optical mode at Γ is 145 cm⁻¹, with 72% of its kinetic energy on Ca, 16% on Fe and 12% on O; and the lowest mode of the waves that double the cell, at q = (1/2, 0, 1/2), is 83 cm⁻¹, moving the atoms mostly perpendicular to c, with 29% of its kinetic energy on O, 27% on Ca, 25% on Rh and 18% on Fe.", "At 600 K its phonons are strongly damped. Heat then also shifts their frequencies, which is left out, and can change the value by a third or more.", "A separate calculation of its harmonic spectrum, by frozen waves, found no imaginary mode at its own wavevectors."]}, "run_times": {"this_property": ["Drawing of randomly displaced supercells: 3 s on 4 vCPUs (Intel Xeon).", "r²SCAN+U single point, 36 runs (spin-polarised): from 59 s (132 atoms, 4 k-points) to 6.1 min (220 atoms, 9 k-points) on 16 vCPUs (AMD EPYC), summing to 79 min.", "PBEsol+U single point, 2 runs (44 atoms, spin-polarised): 20 s (24 k-points) and 33 s (72 k-points) on 16 vCPUs (AMD EPYC).", "PBEsol+U relaxation (44 atoms, 24 k-points, spin-polarised, 6 steps): 26 s on 16 vCPUs (AMD EPYC).", "PBEsol+U single point with band energies, 2 runs (44 atoms, 72 k-points, spin-polarised): 34 s (bands at 11 k-points) and 61 s (bands at 56 k-points) on 16 vCPUs (AMD EPYC).", "PBEsol+U DFPT permittivity and Born charges with their ground state (44 atoms, 54 k-points, 96-point k-mesh for the field's response in a reduced basis, spin-polarised): 15 min on 32 vCPUs (AMD EPYC).", "phono3py and FourPhonon, phonon Boltzmann transport with three-phonon scattering and randomly sampled four-phonon processes, after a fit of force constants to given forces (22 atoms, 375 three-phonon q-points): 6.7 min on 16 vCPUs (AMD EPYC).", "Together these used 32 vCPU-hours."]}}